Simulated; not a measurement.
{"formula": "Ba(OH)Cl·4H2O", "space_group": "P-1", "property": "band gap", "method": {"name": "HSE06, without phonons or spin–orbit coupling, but for the values that name the coupling", "program": "dft"}, "notes": ["HSE06's band edges were sought on its k-mesh, at points where the ground state's bands lie at or near their edges, and where its own levels pointed to a narrower gap. So a place that symmetry doesn't fix is usually taken from those bands, and is only rough.", "Coordinates of k are in the reciprocal axes of the conventional cell."], "values": {"band_gap_eV": 6.41, "gap_type": "indirect", "valence_top_at": "near k = (0.51, 0.08, 0.35)", "conduction_bottom_at": "Γ", "least_direct_gap_eV": 6.44, "least_direct_gap_at": "Γ", "band_gap_with_spin_orbit_eV": 6.41}, "structure": {"cell": {"a": 6.22, "b": 7.213, "c": 7.913, "alpha": 90.55, "beta": 72.41, "gamma": 89.85}, "sites": [["Ba", "2i", 0.1736, 0.4401, 0.2194], ["O", "2i", 0.162, 0.6729, 0.9322], ["O", "2i", 0.1909, 0.6826, 0.4989], ["O", "2i", 0.2047, 0.3095, 0.6695], ["O", "2i", 0.4504, 0.3186, 0.8925], ["O", "2i", 0.4898, 0.284, 0.3528], ["H", "2i", 0.1413, 0.7953, 0.9874], ["H", "2i", 0.1239, 0.192, 0.6881], ["H", "2i", 0.1736, 0.8022, 0.4489], ["H", "2i", 0.2991, 0.6851, 0.8252], ["H", "2i", 0.3163, 0.3027, 0.5457], ["H", "2i", 0.3188, 0.6991, 0.5524], ["H", "2i", 0.3623, 0.313, 0.8068], ["H", "2i", 0.47, 0.7996, 0.12], ["H", "2i", 0.4629, 0.1553, 0.3306], ["Cl", "2i", 0.1685, -0.006, 0.2149]], "relaxed_in": "r²SCAN+rVV10", "starting_structure": "a guess, made by putting other elements into a known structure and scaling its cell"}, "ground_state": {"method": "r²SCAN+rVV10", "program": "dft", "energy_above_hull_meV_per_atom": 7, "band_gap_eV": 5.2, "magnetic_order": "none"}, "notes_on_the_results": {"notes": ["Spin–orbit coupling doesn't change the gap in r²SCAN on this structure, and so is taken not to change HSE06's."], "on_the_method": {"known_error": "In our tests on 19 crystals other than halides to which it gave over 6 eV, HSE06 missed the measured gap, mostly an edge of absorption, by 0.65 eV on average, and was usually too narrow."}}, "run_times": {"this_property": ["HSE06 single point with band energies (32 atoms, 18 k-points, bands at 7 k-points): 31 s on 16 vCPUs (Intel Xeon).", "r²SCAN single point, 2 runs (32 atoms): 9 s (32 k-points) and 43 s (120 k-points) on 16 vCPUs (Intel Xeon).", "r²SCAN single point with band energies, 2 runs (32 atoms, 32 k-points): 10 s (bands at 30 k-points) and 22 s (bands at 113 k-points) on 16 vCPUs (Intel Xeon).", "r²SCAN+SOC single point with band energies (32 atoms, 32 k-points, with a search for the band edges over many further k-points): 36 s on 16 vCPUs (Intel Xeon).", "Together these used 40 vCPU-minutes.", "Of these, the runs added for a study of the band edges with spin–orbit coupling (methods run: r²SCAN, r²SCAN+SOC) used 32 vCPU-minutes.", "A calculation may also rest on runs that weren't added for it."]}}